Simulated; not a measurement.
{"formula": "Ca3AsCl3", "space_group": "Pm-3m", "property": "point defect", "of": {"defect": "As on Cl's site"}, "method": {"name": "HSE06 supercell at one k-point, with the atoms held where r²SCAN+rVV10 left them after a search in PBEsol, and corrected for its size", "program": "VASP 6.6.1, with our DFT code for the band gap and the permittivities, and pydefect 0.10.1 for the correction", "known_error": "This sort of defect wasn't checked systematically, but donors' levels deeper than 0.1 eV were 0.3 eV from measured ones on average, and anion vacancies' 0.5 eV."}, "notes": ["Charges from +2 to −2 were calculated, in a supercell of 56 atoms whose images lie 11.4 Å apart. There, at one k-point, VASP relaxed 16 defect structures with PBEsol, and then, with r²SCAN+rVV10, the best at each charge that the defect held. A relaxation stops, often at its first step in the second functional, once it is predicted to gain under 4 meV more in the first or 8 meV in the second, and that gain is counted. One that runs out of steps may have up to 50 meV left. The size correction (after Kumagai and Oba) uses a static permittivity of 9.4.", "Each charge's spin was chosen in PBEsol, at a k-point that splits degenerate levels, so a higher one may be the true one. Only the nearest neighbours are listed, so longer bonds may be left out.", "The remaining notes are on the crystal's structure and ground state.", "The gap in r²SCAN+rVV10 is typically 20 to 30% too narrow, by our tests."], "caution": "Some of these results are doubtful; see the notes after them.", "values": {"host_band_gap_eV": 2.73, "stable_charges": [1, 0, -1, -2], "transition_levels": [{"charges": "+1/0", "above_valence_band_eV": 0.56, "below_conduction_band_eV": 2.16}, {"charges": "0/-1", "above_valence_band_eV": 0.82, "below_conduction_band_eV": 1.91}, {"charges": "-1/-2", "above_valence_band_eV": 2.12, "below_conduction_band_eV": 0.61}]}, "structure": {"cell": {"a": 5.716}, "sites": [["Ca", "3c", 0, 0.5, 0.5], ["As", "1b", 0.5, 0.5, 0.5], ["Cl", "3d", 0.5, 0, 0]], "relaxed_in": "r²SCAN+rVV10", "starting_structure": "a calculated one from the Materials Project"}, "ground_state": {"method": "r²SCAN+rVV10", "program": "our DFT code", "energy_above_hull_meV_per_atom": 0, "magnetic_order": "none"}, "notes_on_the_results": {"notes": ["VASP then ran HSE06 on four of the defect's structures and on the perfect cell, with the atoms held. Those are the states that were stable in r²SCAN or might become so, and the hybrid hasn't tested any other charge. The valence-band top is the perfect cell's highest level, moved by r²SCAN's step from its k-point to the true top, and the gap of 2.7 eV is HSE06's by our DFT code.", "As the Fermi level rises through the gap, the defect's charge goes from +1 to 0, then −1, then −2. (+1/0) lies 0.56 eV above the valence-band top and 2.16 eV below the conduction-band bottom. (0/−1) lies 0.82 eV above the valence-band top and 1.91 eV below the conduction-band bottom. (−1/−2) lies 2.12 eV above the valence-band top and 0.61 eV below the conduction-band bottom.", "Counting from the valence-band top, the study from r²SCAN+rVV10's energies, in the same gap, has (+1/0) at 0.40 eV; (0/−1) at 0.82 eV; (−1/−2) at 1.96 eV.", "At a charge of −2, it has 4 Ca at 2.75 Å, where Cl had 4 Ca at 2.86 Å. At a charge of −1, with one unpaired electron and 90% of the atoms' spin on one As, it has 4 Ca at 2.85 Å, where Cl had 4 Ca at 2.86 Å. At a charge of 0, with two unpaired electrons and 71% of the atoms' spin on one As, it has 4 Ca at 2.93 Å, where Cl had 4 Ca at 2.86 Å. At a charge of +1, with one unpaired electron and 81% of the atoms' spin on one As, it has 1 As at 2.50 Å and 2 Ca at 2.81 Å, where Cl had 4 Ca at 2.86 Å, and lies 1.0 Å off the site.", "HSE06 often makes so wide a gap too narrow, by a few tenths of an eV or, in the widest, by over 2 eV, so levels may lie further from one edge or both than is given, and one just inside the true gap may be missed."]}, "run_times": {"this_property": ["Our DFT code, r²SCAN single point, 2 runs (7 atoms): 3 s (54 k-points) and 5 s (256 k-points) on 4 vCPUs (Intel Xeon).", "Our DFT code, r²SCAN single point with band energies, 3 runs (7 atoms): from 3 s (54 k-points, bands at 3 k-points) to 6 s (54 k-points, bands at 36 k-points) on 4 vCPUs (Intel Xeon), summing to 13 s.", "Our DFT code, HSE06 single point (7 atoms, 54 k-points): 40 s on 16 vCPUs (Intel Xeon).", "Our DFT code, r²SCAN DFPT Γ-point phonons, permittivity and Born charges with their ground state (7 atoms, 5×5×5 k-mesh, 6×6×6 k-mesh for the field's response in a reduced basis): 52 s on 16 vCPUs (Intel Xeon).", "pydefect, finite-size charge corrections, 19 runs: 2 to 3 s each on 4 vCPUs (AMD EPYC), summing to 43 s.", "Its runs, timed or not, include those on the perfect crystal, and the semilocal search for the defect's structures."]}}